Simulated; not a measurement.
{"formula": "Cu2GeS3", "space_group": "Imm2", "property": "dilute substitutional solute", "of": {"solute": "O", "on_the_site_of": "S"}, "method": {"name": "r²SCAN supercell, relaxed in a fixed cell and corrected for its strain", "program": "dft", "known_error": "In pure non-magnetic metals, plain r²SCAN missed 22 measured heats of solution by 0.13 eV on average and up to 0.5, 32 changes of volume by 0.6 Å³ and up to 3.8, with transition metals' the worst, and 18 bindings with a vacancy by 0.07 eV and up to 0.2, and all three heats at saturation were 0.3 to 0.7 eV too high; no compound was checked."}, "notes": ["One atom of O took the place of one of S in a supercell of 54 atoms that repeats every 11.1 Å, and the atoms were relaxed in the fixed cell. Each of two unlike sites was calculated.", "An element's sites are numbered in the order in which the structure lists them.", "The remaining notes are on the crystal's structure and ground state.", "r²SCAN puts Cu's and Ag's filled d levels too high, so such a compound's gap is typically 0.6 to 1.1 eV too narrow, and can close."], "caution": "Some of these results are doubtful; see the notes after them.", "structure": {"cell": {"a": 3.748, "b": 11.105, "c": 5.277}, "sites": [["Cu", "4d", 0, 0.3334, 0], ["Ge", "2a", 0, 0, 0.0304], ["S", "2b", 0, 0.5, 0.2591], ["S", "4d", 0, 0.1678, 0.2562]], "relaxed_in": "r²SCAN", "starting_structure": "a calculated one from the Materials Project"}, "values": {"replaces": "S", "site": ["S", "2b", 0, 0.5, 0.2591], "heat_of_solution_from_its_element_eV": -1.41, "chemical_potential_of_the_replaced_atom_for_that_heat_from_its_element_eV": -0.6, "heat_of_solution_at_saturation_eV": 1.31, "change_of_volume_Å3_per_solute_atom": -1.3}, "ground_state": {"method": "r²SCAN", "program": "dft", "energy_above_hull_meV_per_atom": 11, "magnetic_order": "none"}, "notes_on_the_results": {"notes": ["Its heat of solution on S1 is −1.41 eV, counted from O₂ molecules, so dissolving it gives off heat. That is for the growth of the host that favours the solute most, with a chemical potential, counted from the element at 0 K, of −0.60 eV for S, in equilibrium with elemental Ge and solid GeS₂ from the Materials Project. The heat would be −1.14 eV on S2. At saturation the heat on S1 is 1.31 eV, with chemical potentials, counted from the elements at 0 K, of −2.73 eV for O and −0.60 eV for S, in equilibrium with solid GeS₂ from the Materials Project and solid GeO₂ from the Materials Project. The higher the heat at saturation, the less dissolves there. The other elements' sites weren't calculated, and may be cheaper.", "With the O on S1, relaxing moves the nearest atoms: 2 Cu by 0.51 Å outwards; 2 Ge by 0.19 Å inwards. The O ends 0.60 Å off the site, and as nearest neighbours has 2 Ge at 1.83 Å. By the cell's stress and the host's bulk modulus, each atom of O would shrink the crystal by 1.3 Å³, or 7% of a mean atom's volume. This state has no moments, and no run started with one on the solute.", "On S2 the O would change the volume by −12.6 Å³, and has 1 Ge at 1.77 Å and 3 Cu at 2.19 to 2.27 Å.", "No site between the atoms was calculated. Each cell was relaxed again after the O had been pushed 0.3 Å off its place, so that no symmetry could hold it. That gained no more than 0.02 eV. A lower form may still have been missed. Zero-point motion and the entropy of vibrations are left out.", "Only the neutral solute was calculated. The host's bands only touch or overlap slightly, so the real crystal may have a gap, and a charged solute may then cost less."]}, "run_times": {"this_property": ["Choice of a supercell: 4 s on 16 vCPUs (AMD EPYC).", "r²SCAN single point (6 atoms, 1,296 k-points): 27 s on 4 vCPUs (AMD EPYC).", "r²SCAN single point, 2 runs (6 atoms, 1,296 k-points): 26 s each on 4 vCPUs (AMD EPYC).", "r²SCAN single point, 4 runs (54 atoms): from 46 s (16 k-points, spin-polarised) to 2.5 min (144 k-points) on 16 vCPUs (AMD EPYC), summing to 6.0 min.", "r²SCAN relaxation in a fixed cell, 6 runs (54 atoms, 16 k-points): from 34 s (5 steps) to 67 s (7 steps) on 16 vCPUs (AMD EPYC), summing to 5.2 min.", "Together these used 3.1 vCPU-hours.", "Its runs, timed or not, include those on the perfect crystal, but not any shared ones behind its elements' energies and its competing phases."]}}